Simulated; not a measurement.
{"formula": "Mn4InGeC2", "space_group": "P-6m2", "property": "electric field gradients and quadrupole couplings", "method": {"name": "r²SCAN", "program": "dft", "known_error": "In our tests on 74 crystals, none a known magnet or with a U, 83 quadrupole couplings lay typically 10% from the measured ones, but small ones can be far off, and in four salts with nearly degenerate d orbitals Fe's Mössbauer splittings were mostly 1.6 to 3 times too large."}, "notes": ["The gradients are for atoms at rest. Vzz is the tensor's principal value of largest size. A coupling is the size of eQVzz/h, for the isotope's tabulated quadrupole moment Q (Stone, IAEA, INDC(NDS)-0833, 2021). A site's number counts its element's sites in the structure's order.", "Spin–orbit coupling is left out, which can move the gradients at and beside In. In our tests it moved some heavy elements' by next to nothing, and Bi's in Bi₂Se₃ by over half.", "The gradients are those of the magnetic state, whose order, uneven filling of the orbitals or slight distortion can give a site a gradient or an asymmetry that the structure's symmetry forbids. Where it makes a site's atoms differ, the largest is given. An NQR line leaves out the hyperfine field of that order, which would split it.", "The remaining notes are on the crystal's structure and ground state.", "r²SCAN can give a metal moments that are too large, or that the real one lacks, and can choose the wrong order."], "caution": "Some of these results are doubtful; see the notes after them.", "structure": {"cell": {"a": 3.014, "c": 12.339}, "sites": [["Mn", "2g", 0, 0, 0.3497], ["Mn", "2h", "1/3", "2/3", 0.1853], ["In", "1a", 0, 0, 0], ["Ge", "1d", "1/3", "2/3", 0.5], ["C", "2i", "2/3", "1/3", 0.2619]], "relaxed_in": "r²SCAN", "starting_structure": "a calculated one from the Open Quantum Materials Database"}, "values": {"sites": {"Mn1": {"Vzz_1e21_V_per_m2": -0.38, "asymmetry": 0.0, "isotope": "55Mn", "quadrupole_coupling_size_MHz": 3.02, "highest_NQR_line_MHz": 0.905}, "Mn2": {"Vzz_1e21_V_per_m2": 1.15, "asymmetry": 0.0, "isotope": "55Mn", "quadrupole_coupling_size_MHz": 9.16, "highest_NQR_line_MHz": 2.75}, "In": {"Vzz_1e21_V_per_m2": -13.8, "asymmetry": 0.0, "Vzz_axis": "along c", "isotope": "115In", "quadrupole_coupling_size_MHz": 258, "highest_NQR_line_MHz": 43.1}, "Ge": {"Vzz_1e21_V_per_m2": -12.6, "asymmetry": 0.0, "isotope": "73Ge", "quadrupole_coupling_size_MHz": 59.6, "highest_NQR_line_MHz": 9.94}, "C": {"Vzz_1e21_V_per_m2": 0.65, "asymmetry": 0.0}}}, "ground_state": {"method": "r²SCAN", "program": "dft", "energy_above_hull_meV_per_atom": 64, "magnetic_order": "antiferromagnetic", "kind_of_order_is_decided_in_this_method": false}, "notes_on_the_results": {"notes": ["By Löwdin's projections, In's p orbital along the axis of Vzz holds 1.00 electrons, and the two across it 0.70 each on average. These counts move charge from anions to cations, so they compare only between sites with like neighbours, and to about 0.03 electron. In our tests such counts followed large changes of a gradient, but not always those of about 10%.", "At Mn1, Mn2, Ge and C, a coarser mesh of k-points may change the gradient by up to a quarter, or by 0.04 × 10²¹ V/m² where it is small.", "The remaining notes are on the crystal's structure and ground state.", "The magnetic order is undecided, since the lowest states are too close to rank with confidence."]}, "run_times": {"this_property": ["r²SCAN single point with electric field gradients, 2 runs (8 atoms, spin-polarised): 66 s (2,646 k-points) and 2.1 min (5,103 k-points) on 16 vCPUs (AMD EPYC).", "r²SCAN single point (8 atoms, 1,024 k-points, spin-polarised): 33 s on 16 vCPUs (AMD EPYC).", "Together these used 59 vCPU-minutes."]}}